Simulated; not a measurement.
{"formula": "Cs2Au2TiTe4", "space_group": "C222", "property": "Mössbauer parameters", "of": {"nucleus": "197Au"}, "method": {"name": "r²SCAN+rVV10", "program": "dft", "known_error": "Those of linear gold(I) were 11 to 38% too small, and those of square-planar gold(III) up to 1.9 mm/s off, most of all where the measured one is near zero."}, "notes": ["Spin–orbit coupling is left out, which can move the gradients at and beside Au and Te. In our tests it moved some heavy elements' by next to nothing, and Bi's in Bi₂Se₃ by over half.", "The remaining notes are on the crystal's structure and ground state.", "Without spin–orbit coupling, a narrow gap in r²SCAN+rVV10 of a compound of Sb, Te, Hg or Tl can be too wide as well as too narrow."], "values": {"sites": {"Au1": {"isomer_shift_mm_per_s": null, "quadrupole_splitting_mm_per_s": -0.86, "Vzz_1e21_V_per_m2": -7.82, "asymmetry": 0.46, "Vzz_axis": "along a"}, "Au2": {"isomer_shift_mm_per_s": null, "quadrupole_splitting_mm_per_s": -0.87, "Vzz_1e21_V_per_m2": -7.94, "asymmetry": 0.46, "Vzz_axis": "along c"}}}, "structure": {"cell": {"a": 6.373, "b": 15.081, "c": 6.364}, "sites": [["Cs", "4k", 0.25, 0.25, 0.2618], ["Au", "2a", 0, 0, 0], ["Au", "2c", 0.5, 0, 0.5], ["Ti", "2b", 0, 0.5, 0], ["Te", "8l", 0.238, 0.396, 0.7633]], "relaxed_in": "r²SCAN+rVV10", "starting_structure": "a calculated one from the Open Quantum Materials Database"}, "ground_state": {"method": "r²SCAN+rVV10", "program": "dft", "energy_above_hull_meV_per_atom": 0, "magnetic_order": "none"}, "notes_on_the_results": {"notes": ["The parameters are for atoms at rest. Velocities are for the γ ray of 77.3 keV. The splitting has the sign of eQVzz, for the ground level's tabulated quadrupole moment Q of +547 mb (Stone, IAEA, INDC(NDS)-0833, 2021). A site's number counts its element's sites in the structure's order.", "At Au1 the isomer shift comes out as −0.34 mm/s.", "At Au2 the isomer shift comes out as −0.35 mm/s.", "By Löwdin's projections in the DFT code, Au1's d orbitals hold 9.74 electrons, and dxy + dx²−y² − (dxz + dyz)/2 − dz² is +0.02, with z along the axis of Vzz; Au2's d orbitals hold 9.74 electrons, and dxy + dx²−y² − (dxz + dyz)/2 − dz² is +0.02, with z along the axis of Vzz. These counts move charge from anions to cations, so they compare only between sites with like neighbours, and to about 0.03 electron. A positive imbalance makes Vzz more positive, but uneven p orbitals, which aren't counted, often outweigh it.", "The isomer shift is against a source in Pt, from the density at the nucleus by a straight line that is fitted to the measured shifts of 12 sites. It misses those by nearly a fifth of their range, so the shift isn't given as a value."]}, "run_times": {"this_property": ["r²SCAN+rVV10 single point with electric field gradients (9 atoms, 128 k-points): 34 s on 4 vCPUs (Intel Xeon).", "r²SCAN+rVV10 single point (9 atoms, 128 k-points): 47 s on 4 vCPUs (Intel Xeon).", "Together these used 5.4 vCPU-minutes."]}}